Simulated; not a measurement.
{"formula": "Na4LiNi5O10", "space_group": "C2/m", "property": "magnetic ground state among collinear orders", "method": {"name": "r²SCAN+U (U = 2.4 eV on Ni)", "program": "dft", "known_error": "On oxides and halides with a U in our tests, it told rightly whether a magnet has a net moment or is an antiferromagnet in 158 of 184, missed measured ordered moments by 0.3 μB on average, and gave an order to 10 of 11 that really have none. Its competing phases and elements may have used any of our builds. Put on one zero, their energies agreed within 0.13 meV per atom in nine of ten, but about one magnetic run in fifty ended in another state."}, "notes": ["The moments are spins alone, and a site's is that within a sphere whose radius is about 0.4 of its atom's shortest bond.", "A label such as Ni1 counts that element's sites, in the structure's order.", "In our tests on oxides, the gap in r²SCAN with a U missed measured ones by 0.5 eV on average, and was about as often too wide as too narrow."], "caution": "Some of these results are doubtful; see the notes after them.", "structure": {"cell": {"a": 22.324, "b": 2.823, "c": 6.119, "beta": 95.9}, "sites": [["Na", "4i", 0.1994, 0, 0.5971], ["Na", "4i", 0.4013, 0, 0.2013], ["Li", "2a", 0, 0, 0], ["Ni", "2c", 0, 0, 0.5], ["Ni", "4i", 0.1994, 0, 0.0972], ["Ni", "4i", 0.4026, 0, 0.7056], ["O", "4i", 0.0959, 0, 0.5016], ["O", "4i", 0.098, 0, 0.0882], ["O", "4i", 0.297, 0, 0.1075], ["O", "4i", 0.3045, 0, 0.6987], ["O", "4i", 0.4973, 0, 0.7123]], "relaxed_in": "r²SCAN+U (U = 2.4 eV on Ni)", "starting_structure": "a calculated one from the Alexandria database"}, "values": {"magnetic_order": "antiferromagnetic", "kind_of_order_is_decided_in_this_method": true, "net_moment_μB_per_formula_unit": 0.0, "site_moments_μB": {"Ni1": [1.02, -1.02], "Ni2": [0.99, -0.99], "Ni3": [0.98, -0.98], "O1": [0.16, -0.16], "O2": [0.15, -0.15], "O3": [0.17, -0.17], "O4": [0.16, -0.16], "O5": [0.18, -0.18]}, "list_of_orders": [{"order": "the ground state's order (spins opposed in none of the Ni1–Ni1 pairs at 2.82 Å, all of the Ni1–Ni3 pairs at 2.98 Å, all of the Ni2–Ni2 pairs at 3.01 Å, all of the Ni2–Ni3 pairs at 3.03 Å and all of the Ni1–Ni3 pairs at 5.31 Å)", "energy_meV_per_magnetic_atom": -4.0}, {"order": "spins opposed in none of the Ni1–Ni1 pairs at 2.82 Å, all of the Ni1–Ni3 pairs at 2.98 Å, all of the Ni2–Ni2 pairs at 3.01 Å, all of the Ni2–Ni3 pairs at 3.03 Å and none of the Ni1–Ni3 pairs at 5.31 Å", "energy_meV_per_magnetic_atom": -3.4}, {"order": "spins opposed in none of the Ni1–Ni1 pairs at 2.82 Å, all of the Ni1–Ni3 pairs at 2.98 Å, none of the Ni2–Ni2 pairs at 3.01 Å, all of the Ni2–Ni3 pairs at 3.03 Å and all of the Ni1–Ni3 pairs at 5.31 Å", "energy_meV_per_magnetic_atom": -2.8}, {"order": "parallel spins", "energy_meV_per_magnetic_atom": 0}, {"order": "spins opposed in all of the Ni1–Ni1 pairs at 2.82 Å, half of the Ni1–Ni3 pairs at 2.98 Å, half of the Ni2–Ni2 pairs at 3.01 Å, half of the Ni2–Ni3 pairs at 3.03 Å and half of the Ni1–Ni3 pairs at 5.31 Å", "energy_meV_per_magnetic_atom": 2.7}]}, "ground_state": {"method": "r²SCAN+U", "program": "dft", "energy_above_hull_meV_per_atom": 13}, "notes_on_the_results": {"notes": ["By their coarse meshes of k-points, the list's energies can be several meV off.", "Spins are parallel out to 2.82 Å, and opposed in all of the Ni1–Ni3 pairs at 2.98 Å and in all of the Ni2–Ni2 pairs at 3.01 Å. The spins form alternating (100) layers, 2.3 Å apart.", "This is the lowest state found from 31 collinear starts. The list's distances and energies, per Ni, are from rougher runs with fewer k-points, on the structure relaxed from parallel spins. With the full k-points, and relaxed only where that promised a gain, this state lies 4.0 meV per Ni below parallel spins. Relaxing this order promised next to no gain, so its structure is the one to which the parallel start relaxed. The list leaves out further states, from −2.6 up.", "The electrons with a U may settle in several states, and this is the lowest that a search found in this cell."]}}